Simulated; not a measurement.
{"formula": "Sr2Cu(OH)6", "space_group": "P2_1/c", "property": "magnetic ordering temperature, exchange couplings and magnons", "method": {"name": "r²SCAN+U (U = 3 eV on Cu) fit to collinear orders' energies, with a classical Monte Carlo", "program": "The DFT code and UppASD 6.0.2", "known_error": "Our tests had too few crystals with such spins to give its error."}, "notes": ["These values belong to the calculated collinear order, which may well not be the real one, and another order would have others.", "The couplings are from the energies of collinear orders, with the relaxed crystal held. 17 runs were made, in cells of up to 60 atoms. The k-meshes have 16 to 36 points.", "Without a U, this fit gave KCuF₃ five times its measured temperature, so with spins on Cu its temperatures may be far too high.", "The model leaves out anisotropy, which can hold a collinear order against a small gain.", "The Curie–Weiss temperature is much rougher than an ordering temperature, and can have the wrong sign where couplings compete.", "A coupling's neighbours are the number of such pairs that an atom of its first site has, on average.", "With the same couplings, quantum spins S would have mean-field and Curie–Weiss temperatures (S + 1)/S times as large as these classical ones.", "With a U the couplings and magnons may still be too strong. Classical spins order too low, which can hide that in the temperature.", "The remaining notes are on the crystal's structure and ground state.", "In our tests on ten oxides and oxychlorides of divalent Cu, the gap in r²SCAN with a U missed measured ones by 0.4 eV on average, and was from 1.0 too narrow to 0.4 too wide.", "r²SCAN+U can choose the wrong magnetic order, or give one to a crystal that really has none."], "caution": "Some of these results are doubtful; see the notes after them.", "values": {"neel_temperature_K": null, "mean_field_temperature_K": null, "curie_weiss_temperature_K": -0.69, "model_keeps_the_order": false, "magnon_bandwidth_meV": null, "mean_spins_with_what_they_induce_μB": {"Cu": 1.0}, "chief_couplings": [{"pair": "Cu–Cu", "distance_Å": 5.75, "neighbours": 4, "spins": "opposed", "J_meV": -0.08}, {"pair": "Cu–Cu", "distance_Å": 5.75, "neighbours": 2, "spins": "parallel", "J_meV": 0.01}, {"pair": "Cu–Cu", "distance_Å": 5.88, "neighbours": 4, "spins": "opposed", "J_meV": 0.02}, {"pair": "Cu–Cu", "distance_Å": 6.2, "neighbours": 2, "spins": "parallel", "J_meV": 0.0}, {"pair": "Cu–Cu", "distance_Å": 8.0, "neighbours": 2, "spins": "parallel", "J_meV": 0.01}]}, "structure": {"cell": {"a": 5.742, "b": 6.197, "c": 9.682, "beta": 124.37}, "sites": [["Sr", "4e", 0.288, 0.076, 0.7483], ["Cu", "2a", 0, 0, 0], ["O", "4e", 0.1285, 0.0324, 0.2357], ["O", "4e", 0.2001, 0.7242, 0.0463], ["O", "4e", 0.4387, 0.2351, 0.064], ["H", "4e", 0.2724, 0.578, 0.8003], ["H", "4e", 0.288, 0.7257, -0.0155], ["H", "4e", 0.3149, 0.1663, 0.4742]], "relaxed_in": "r²SCAN+U (U = 3 eV on Cu)", "starting_structure": "a measured one from the Crystallography Open Database"}, "ground_state": {"method": "r²SCAN+U", "program": "dft", "energy_above_hull_meV_per_atom": 0, "magnetic_order": "antiferromagnetic", "kind_of_order_is_decided_in_this_method": false}, "notes_on_the_results": {"notes": ["They are fitted to E = −Σ J e·e over pairs of unit vectors, so a positive J favours parallel spins. There are 6 couplings, out to 8.4 Å, which take in those of longer bonds. Of the couplings, 1 is too small to tell from none, and taken as none. The fit misses the energies by 0.00 meV per spin, where those energies span 0.41 meV per spin. One of the orders lies 0.06 meV per spin below the calculated order.", "All of one atom's couplings add up to: Cu +0.26 meV. In such a sum each counts as positive where it favours this order. In the model, parallel spins lie 0.22 meV per spin above this order, with the structure held.", "Cooled in UppASD, the model ends in another collinear order, 0.07 meV per spin below this order. That gain is 33.7% of the cooled state's energy. In that state the Cu–Cu pairs at 5.75 Å that are parallel in this order have a mean cosine of −1.00, and the Cu–Cu pairs at 5.88 Å that are opposed in this order have a mean cosine of +1.00.", "In a classical Monte Carlo (UppASD) the cooled state orders at 1.0 K, against 1.5 K in mean field. Since that state isn't the collinear order that was calculated, neither of its temperatures is given as a value.", "The remaining notes are on the crystal's structure and ground state.", "The magnetic order is undecided, since the lowest states are too close to rank with confidence.", "The gap depends on the order: in r²SCAN+U and on the same k-points, another state, with a net moment of 1.0 μB per formula unit, has a gap that is 0.14 eV narrower."]}, "run_times": {"this_property": ["r²SCAN+U single point, 17 runs (spin-polarised): from 9 s (30 atoms, 36 k-points) to 25 s (60 atoms, 16 k-points) on 16 vCPUs (AMD EPYC), summing to 5.4 min.", "UppASD, classical Heisenberg Monte Carlo temperature scan with the model's ground state (2 spins and 14 couplings per cell, supercells of some thousands of spins): 19 s on 16 vCPUs (Intel Xeon).", "Together these used 92 vCPU-minutes."]}}